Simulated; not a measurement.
{"formula": "TlTiO(PO4)", "space_group": "Pna2_1", "property": "the electronic and static permittivities, Born charges and optical vibrations at Γ", "method": {"name": "the dielectric response, starting from the crystal as relaxed in LDA", "program": "our DFT code", "run_in": "LDA", "as_run": ["Our DFT code calculated the response to a field and the vibrations at Γ by perturbation theory in LDA, for the relaxed crystal."], "by_quantity": ["birefringence: LDA, of the electrons alone, at long wavelengths; in size", "refractive index: LDA, of the electrons alone, at long wavelengths"], "in_general": "Perturbation theory gives the electronic permittivity and, except in most magnets, the Born charges. Where it can't take the ground state's functional, another stands in. Harmonic vibrations give the ions' part. Against measurements, r²SCAN's electronic permittivity was typically 5% off (HSE06's 2%), at worst 31% high or 66% low, and the top frequency 3%. Across 120 crystals, r²SCAN's static permittivity was typically 4% off below 20, and 21% above. Our DFT code gives the electrons' response and force constants. A repeat uses VASP. Our own scripts take slopes where runs give only forces or Berry phases, impose symmetry and sum rules, find the modes, and apply Gonze and Lee's formulas."}, "notes": ["Our DFT code calculated the response to a field and the vibrations at Γ by perturbation theory in LDA, for the relaxed crystal."], "values": {"electronic_permittivity": 4.65, "static_permittivity": 24.4, "refractive_index": 2.157, "birefringence": 0.089, "lowest_optical_vibration_at_Γ_in_cm⁻¹": 30, "highest_vibration_at_Γ_without_the_longitudinal_shift_in_cm⁻¹": 1104, "highest_vibration_at_Γ_with_the_longitudinal_shift_in_cm⁻¹": 1111}, "structure": {"cell": {"a": 12.765, "b": 6.394, "c": 10.476}, "sites": [["Tl", "4a", 0.1039, 0.1879, 0], ["Tl", "4a", 0.1209, 0.786, 0.2451], ["Ti", "4a", 0.1286, 0.5018, 0.5604], ["Ti", "4a", 0.2442, 0.7649, 0.8122], ["P", "4a", 0.002, 0.3375, 0.3066], ["P", "4a", 0.1818, 0.0064, 0.554], ["O", "4a", 0.0107, 0.54, 0.6806], ["O", "4a", 0.0131, 0.4901, 0.4182], ["O", "4a", 0.0937, 0.8056, 0.8275], ["O", "4a", 0.1015, 0.2039, 0.2915], ["O", "4a", 0.1136, 0.1987, 0.5794], ["O", "4a", 0.114, 0.8145, 0.5244], ["O", "4a", 0.2225, 0.469, 0.425], ["O", "4a", 0.2224, 0.5534, 0.6802], ["O", "4a", 0.2479, 0.4651, 0.1707], ["O", "4a", 0.244, 0.5443, 0.9398]], "relaxed_in": "LDA", "starting_structure": "a measured one from the Crystallography Open Database"}, "notes_on_the_results": {"notes": ["Electronic permittivity ε∞, with the ions held: 4.46 along a, 4.66 along b and 4.84 along c, with a mean of 4.65. Well below the gap and above the vibrations, the mean gives a refractive index of 2.157, and the birefringence is 0.089.", "Born charges in e, as means over directions, with their range over an element's sites: Tl +1.89 to +1.90, Ti +5.82 to +6.12, P +4.30 to +4.45, O −2.96 to −2.16.", "Static permittivity, with the ions free and the cell held: 18.3 along a, 22.1 along b and 32.8 along c, with a mean of 24.4. Of the 19.7 that the ions add to the mean, 1.71 comes from the vibration at 237 cm⁻¹ (kinetic energy 61% O and 35% Ti) and 1.60 from that at 70 cm⁻¹ (49% Tl, 28% O and 14% Ti). The lowest vibration that adds 0.1 or more is at 31 cm⁻¹ (90% Tl), and adds 0.49. The polar vibrations' mean frequency, weighted by what each adds and taken over inverse squares, is 88 cm⁻¹.", "Optical vibrations at Γ, without the longitudinal shift, run from 30 to 1104 cm⁻¹, and number 189. The lowest one's kinetic energy is 98% Tl, and the highest one's 64% O and 34% P. With the field that a long polar wave brings, the highest frequency in any direction is 1111 cm⁻¹."]}, "run_times": {"this_calculation": ["Our DFT code, LDA DFPT Γ-point phonons, permittivity and Born charges with their ground state (64 atoms, 24 k-points, further k-points of its own for the field's response): 8.5 min on 16 vCPUs (AMD EPYC)."]}}